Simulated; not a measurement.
{"formula": "NaCuNiF6", "space_group": "P-31c", "property": "relaxed structure and formation energy", "method": {"name": "r²SCAN+U (U = 3 eV on Cu and 2.4 eV on Ni)", "program": "dft", "known_error": "On oxides, oxysalts and halides of mono- and divalent Cu in our tests, each left out of the fit of its elements' energies, it missed measured formation enthalpies by 0.02 eV per atom on average. Its competing phases and elements may have used any of our builds. Put on one zero, their energies agreed within 0.13 meV per atom in nine of ten, but about one magnetic run in fifty ended in another state."}, "notes": ["A learned potential took the relaxation's first steps, and DFT finished it. No distortion of lower symmetry was looked for, except any that an order of spins or orbitals brings, so the crystal may be unstable against one.", "The hull is built from a list of measured and predicted phases of these elements, in the same method. Most of those were relaxed by a learned potential and then loosely by DFT, which in a few left the potential's cell as it was.", "The energies of the metals with a U, and of O₂, F₂ and Cl₂, each have a shift that is fitted to measured formation enthalpies.", "In our tests on fluorides of Cr and Co, the method favoured the metal's higher valence by about 0.2 eV per metal atom, which bears on the energy above the hull.", "The formation energy is relative to bcc Na, Cu's fitted energy, Ni's fitted energy and F₂'s fitted energy.", "Our list of phases has no other structure of this formula, so none was compared.", "In our tests on five chlorides and bromides, the gap in r²SCAN with a U was up to 1.5 eV too narrow. We have tested no fluoride, whose gap may be several eV too narrow.", "r²SCAN+U can choose the wrong magnetic order, or give one to a crystal that really has none.", "Where Cu is beyond divalent, the gap and the moments can be false: r²SCAN with a U gave both to LaCuO₃, whose films are paramagnetic metals (Wang et al., arXiv:2504.07369, 2025)."], "caution": "Some of these results are doubtful; see the notes after them.", "values": {"formation_energy_eV_per_atom": -2.183, "energy_above_hull_meV_per_atom": 0, "band_gap_eV": 1.56, "gap_is_direct": true, "least_direct_gap_eV": 1.56, "density_g_per_cm3": 3.91, "volume_Å3_per_atom": 12.24, "magnetic_order": "antiferromagnetic", "kind_of_order_is_decided_in_this_method": false, "net_moment_μB_per_formula_unit": 0.0, "dimensions_of_bonding": 3, "is_polar": false, "nearest_neighbours_Å": {"Cu–F": 1.9, "Ni–F": 2.0, "Na–F": 2.3}, "neighbours": {"Na": "6 F at 2.30 Å [NaF₆ octahedron]", "Cu": "6 F at 1.90 Å [CuF₆ octahedron, angles 84 to 92°]", "Ni": "6 F at 2.00 Å [NiF₆ octahedron, angles 79 to 95°]", "F": "1 Cu at 1.90 Å, 1 Ni at 2.00 Å (Cu–F–Ni 98°) and 1 Na at 2.30 Å"}, "shortest_distances_of_other_pairs_Å": {"Cu–Ni": 2.95, "Na–Cu": 3.83, "Na–Ni": 3.83}, "lowest_mixture_of_other_formulas": [{"formula": "Na2CuNiF7", "space_group": "Imma", "share_of_atoms": 0.611, "formation_energy_eV_per_atom": -2.356, "structure_is_by_analogy": true}, {"formula": "CuF3", "space_group": "R-3c", "share_of_atoms": 0.222, "formation_energy_eV_per_atom": -1.573, "structure_is_from": "our own calculations"}, {"formula": "NiF2", "space_group": "P4_2/mnm", "share_of_atoms": 0.167, "formation_energy_eV_per_atom": -2.309, "structure_is_from": "the Materials Project"}], "energy_above_that_mixture_meV_per_atom": -9}, "structure": {"cell": {"a": 5.111, "c": 9.74}, "sites": [["Na", "2b", 0, 0, 0], ["Cu", "2c", "1/3", "2/3", 0.25], ["Ni", "2d", "2/3", "1/3", 0.25], ["F", "12i", 0.0161, 0.3677, 0.1421]], "relaxed_in": "r²SCAN+U (U = 3 eV on Cu and 2.4 eV on Ni)", "before_relaxation": {"source": "a calculated one from the Alexandria database", "space_group": "P-31c", "cell": {"a": 5.206, "c": 9.815}, "sites": [["Na", "2b", 0, 0, 0], ["Cu", "2c", "1/3", "2/3", 0.25], ["Ni", "2d", "2/3", "1/3", 0.25], ["F", "12i", 0.0134, 0.3679, 0.1414]]}}, "notes_on_the_results": {"notes": ["Through its 6 F, Na shares corners with 6 Cu and 6 Ni. Through its 6 F, Cu shares edges with 3 Ni, and corners with 6 Na. Through its 6 F, Ni shares edges with 3 Cu, and corners with 6 Na.", "The relaxed crystal is itself among the listed phases, one from Alexandria.", "The magnetic order is undecided, since the lowest states are too close to rank with confidence.", "Occupations of the d shells' natural orbitals, out of 1 for each spin, with U = 3 eV on Cu and 2.4 eV on Ni: Cu, majority 0.99 × 5 and minority 0.99 × 3, 0.42 × 2; Ni, majority 1.00 × 5 and minority 0.99 × 3, 0.11 × 2.", "The band gap is direct, at L."]}, "run_times": {"relaxation_and_ground_state": ["The learned potential PET-OMat, first guess at the structure, which DFT may not use (18 atoms): 20 s on 4 vCPUs (AMD EPYC).", "r²SCAN+U single point, 10 runs: from 7 s (18 atoms, 32 k-points, light settings) to 28 s (18 atoms, 32 k-points, spin-polarised, light settings) on 4 vCPUs, summing to 2.9 min.", "r²SCAN+U single point, 12 runs (spin-polarised): from 6 s (36 atoms, 16 k-points, light settings) to 68 s (36 atoms, 128 k-points) on 16 vCPUs, summing to 4.2 min.", "r²SCAN+U relaxation, 4 runs (spin-polarised): from 11 s (18 atoms, 48 k-points, 6 steps) to 45 s (18 atoms, 256 k-points, 7 steps) on 16 vCPUs (Intel Xeon), summing to 1.8 min.", "r²SCAN+U single point with band energies, 2 runs (18 atoms, 256 k-points, spin-polarised): 17 s (bands at 20 k-points) and 31 s (bands at 51 k-points) on 16 vCPUs.", "Together these used 2.0 vCPU-hours."]}}